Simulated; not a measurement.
{"material": "amorphous Hf₀.₅Si₀.₅O₁.₄₅N₀.₃₆ on 4H-SiC", "family": "amorphous insulators on GaN and silicon carbide", "design": {"channel": "4H-SiC", "host": "Si", "guest": "Hf", "share": 0.5, "nitrogen": 0.2}, "what": "one periodic stack of amorphous Hf₀.₅Si₀.₅O₁.₄₅N₀.₃₆ and 4H-SiC(0001), with two interfaces", "formula": "Hf19C120H24N16O64Si139", "method": "Quenched from the melt with the learned potential PET-MAD, and partly relaxed in r²SCAN with the channel's inner planes held. The barriers use this stack's line-up, HSE06 edges for the channel, and dielectric-dependent PBE0 edges for the vibrating glass. The channel is two mirrored halves, whose backs are capped with hydrogen and face each other across a gap.", "check_against_measurements": {"summary": "Barriers for holes were compared with 18 photoemission values from three groups, mostly of simple oxides on GaN. A change of insulator within one group's values was 0.63 eV off, against 1.03 eV for predicting no change, but among the metal oxides alone it was hardly better than predicting no change. Barriers for electrons failed the same check (1.6 eV off, no better than no change), and oxynitrides, the interface's own dipole and the other properties are unchecked.", "properties": {"barrier for holes": {"bar": "missed, with an error in a change of 0.63 eV, where 0.5 was allowed and predicting no change gives 1.03", "least_change_taken_as_resolved": "0.65 eV"}}, "failed": {"barrier for electrons": "an error in a change of 1.63 eV, against a bar of 0.50 and 1.60 for predicting no change"}}, "known_limit": "Against 12 measured cases on GaN and SiC, ten of this method's conduction edges were within about 0.8 eV, as often high as low. MgO's was about 3 eV too low, and that of an oxide of Al and Ti 1.5 eV too high. So a change in the barrier for electrons between insulators was no better than predicting none.", "caveats": ["By our own rule, a cell is partly crystallised if its cations' strongest Bragg peak is over half a perfect crystal's. Glassy ones have 0.15 to 0.4 of it, and some lie between.", "The hybrid's gaps of these glasses can miss those of real films by about 2 eV either way. Silica's is 9.9 eV against a measured 8.9 (Afanas'ev and Stesmans, 2000), and MgO's barriers on GaN are 2.3 eV for holes and 0.1 for electrons, against a measured 1.2 and 2.8 (Supardan and colleagues, 2019)."], "against_photoemission": "This very pair wasn't compared. In the check's Al₂Hf₂O₇ on 4H-SiC, the insulator's conduction edge over the channel's valence edge is 0.24 eV below one group's measured value, and the barrier for holes is 1.01 eV above one group's measured value. In the check's HfO₂ on 4H-SiC, the insulator's conduction edge over the channel's valence edge is 0.23 eV above one group's measured value, and the barrier for holes is 0.57 eV above one group's measured value. In the check's SiO₂ on 4H-SiC, the insulator's conduction edge over the channel's valence edge is 0.13 eV above one group's measured value, and the barrier for holes is 0.88 eV above one group's measured value. Nitrogen moves the valence edge, and this design may miss by another amount.", "quench_ps": 13.8, "partly_crystallised": false, "strongest_bragg_peak_of_the_cations": 0.202, "barriers_ev": {"electrons": 1.197, "holes": 1.452}, "r2scan_gap_at_one_k_point_ev": 3.056, "largest_force_left_ev_angstrom": 0.086, "structure_from_learned_potential": {"lattice_angstrom": [[9.228, 5.328, 0.0], [-9.228, 5.328, 0.0], [0.0, 0.0, 46.352]], "sites_fractional": [["Si", 0.9966, 0.4979, 0.5904], ["Si", 0.1655, 0.8359, 0.5918], ["Si", 0.003, 0.0046, 0.591], ["Si", 0.1662, 0.3348, 0.5913], ["Si", 0.3333, 0.6699, 0.5917], ["Si", 0.335, 0.1722, 0.5922], ["Si", 0.5008, 0.5103, 0.5925], ["Si", 0.6689, 0.8387, 0.5891], ["Si", 0.5031, 0.007, 0.594], ["Si", 0.6666, 0.3407, 0.5899], ["Si", 0.8351, 0.6713, 0.5894], ["Si", 0.8363, 0.173, 0.5922], ["C", 0.1651, 0.6686, 0.5785], ["C", 0.3341, 0.003, 0.5794], ["C", 0.1684, 0.1695, 0.5776], ["C", 0.3328, 0.503, 0.578], ["C", 0.499, 0.8385, 0.5776], ["C", 0.499, 0.3403, 0.5782], ["C", 0.6677, 0.6695, 0.5769], ["C", 0.837, 0.0062, 0.5778], ["C", 0.6676, 0.1718, 0.5782], ["C", 0.8342, 0.5038, 0.5768], ["C", 0.0019, 0.8378, 0.5774], ["C", 0.0012, 0.3356, 0.5772], ["Si", 0.1668, 0.6671, 0.5372], ["Si", 0.3337, 0.0003, 0.5377], ["Si", 0.167, 0.1671, 0.537], ["Si", 0.3334, 0.5004, 0.5372], ["Si", 0.4994, 0.8346, 0.5372], ["Si", 0.4992, 0.3347, 0.5372], ["Si", 0.6662, 0.6664, 0.5365], ["Si", 0.8342, 0.0016, 0.537], ["Si", 0.6665, 0.1669, 0.5374], ["Si", 0.8334, 0.5002, 0.5364], ["Si", 0.0006, 0.8344, 0.5367], ["Si", 0.0001, 0.3334, 0.5368], ["C", 0.1667, 0.5, 0.5234], ["C", 0.3333, 0.8333, 0.5234], ["C", 0.1667, 1.0, 0.5234], ["C", 0.3333, 0.3333, 0.5234], ["C", 0.5, 0.6667, 0.5234], ["C", 0.5, 0.1667, 0.5234], ["C", 0.6667, 0.5, 0.5234], ["C", 0.8333, 0.8333, 0.5234], ["C", 0.6667, 1.0, 0.5234], ["C", 0.8333, 0.3333, 0.5234], ["C", 0.0, 0.6667, 0.5234], ["C", 0.0, 0.1667, 0.5234], ["Si", 0.1667, 0.5, 0.4826], ["Si", 0.3333, 0.8333, 0.4826], ["Si", 0.1667, 1.0, 0.4826], ["Si", 0.3333, 0.3333, 0.4826], ["Si", 0.5, 0.6667, 0.4826], ["Si", 0.5, 0.1667, 0.4826], ["Si", 0.6667, 0.5, 0.4826], ["Si", 0.8333, 0.8333, 0.4826], ["Si", 0.6667, 1.0, 0.4826], ["Si", 0.8333, 0.3333, 0.4826], ["Si", 0.0, 0.6667, 0.4826], ["Si", 0.0, 0.1667, 0.4826], ["C", 0.1667, 0.6667, 0.469], ["C", 0.3333, 0.0, 0.469], ["C", 0.1667, 0.1667, 0.469], ["C", 0.3333, 0.5, 0.469], ["C", 0.5, 0.8333, 0.469], ["C", 0.5, 0.3333, 0.469], ["C", 0.6667, 0.6667, 0.469], ["C", 0.8333, 0.0, 0.469], ["C", 0.6667, 0.1667, 0.469], ["C", 0.8333, 0.5, 0.469], ["C", 0.0, 0.8333, 0.469], ["C", 0.0, 0.3333, 0.469], ["Si", 0.1667, 0.6667, 0.4282], ["Si", 0.3333, 0.0, 0.4282], ["Si", 0.1667, 0.1667, 0.4282], ["Si", 0.3333, 0.5, 0.4282], ["Si", 0.5, 0.8333, 0.4282], ["Si", 0.5, 0.3333, 0.4282], ["Si", 0.6667, 0.6667, 0.4282], ["Si", 0.8333, 0.0, 0.4282], ["Si", 0.6667, 0.1667, 0.4282], ["Si", 0.8333, 0.5, 0.4282], ["Si", 0.0, 0.8333, 0.4282], ["Si", 0.0, 0.3333, 0.4282], ["C", 1.0, 0.5, 0.4148], ["C", 0.1667, 0.8333, 0.4148], ["C", 0.0, 0.0, 0.4148], ["C", 0.1667, 0.3333, 0.4148], ["C", 0.3333, 0.6667, 0.4148], ["C", 0.3333, 0.1667, 0.4148], ["C", 0.5, 0.5, 0.4148], ["C", 0.6667, 0.8333, 0.4148], ["C", 0.5, 1.0, 0.4148], ["C", 0.6667, 0.3333, 0.4148], ["C", 0.8333, 0.6667, 0.4148], ["C", 0.8333, 0.1667, 0.4148], ["Si", 1.0, 0.5, 0.3739], ["Si", 0.1667, 0.8333, 0.3739], ["Si", 0.0, 0.0, 0.3739], ["Si", 0.1667, 0.3333, 0.3739], ["Si", 0.3333, 0.6667, 0.3739], ["Si", 0.3333, 0.1667, 0.3739], ["Si", 0.5, 0.5, 0.3739], ["Si", 0.6667, 0.8333, 0.3739], ["Si", 0.5, 1.0, 0.3739], ["Si", 0.6667, 0.3333, 0.3739], ["Si", 0.8333, 0.6667, 0.3739], ["Si", 0.8333, 0.1667, 0.3739], ["C", 0.1667, 0.6667, 0.3603], ["C", 0.3333, 0.0, 0.3603], ["C", 0.1667, 0.1667, 0.3603], ["C", 0.3333, 0.5, 0.3603], ["C", 0.5, 0.8333, 0.3603], ["C", 0.5, 0.3333, 0.3603], ["C", 0.6667, 0.6667, 0.3603], ["C", 0.8333, 0.0, 0.3603], ["C", 0.6667, 0.1667, 0.3603], ["C", 0.8333, 0.5, 0.3603], ["C", 0.0, 0.8333, 0.3603], ["C", 0.0, 0.3333, 0.3603], ["H", 0.1667, 0.6667, 0.3372], ["H", 0.3333, 0.0, 0.3372], ["H", 0.1667, 0.1667, 0.3372], ["H", 0.3333, 0.5, 0.3372], ["H", 0.5, 0.8333, 0.3372], ["H", 0.5, 0.3333, 0.3372], ["H", 0.6667, 0.6667, 0.3372], ["H", 0.8333, 0.0, 0.3372], ["H", 0.6667, 0.1667, 0.3372], ["H", 0.8333, 0.5, 0.3372], ["H", 0.0, 0.8333, 0.3372], ["H", 0.0, 0.3333, 0.3372], ["Si", 0.9955, 0.4971, 0.0023], ["Si", 0.164, 0.8365, 0.0], ["Si", 0.9975, 0.0001, 0.0022], ["Si", 0.1676, 0.3404, 0.0016], ["Si", 0.3275, 0.6675, 0.9979], ["Si", 0.332, 0.1662, 0.0001], ["Si", 0.4949, 0.4983, 0.9971], ["Si", 0.66, 0.8277, 0.9997], ["Si", 0.5022, 0.0005, 0.9979], ["Si", 0.6664, 0.3341, 0.9996], ["Si", 0.8376, 0.6664, 0.999], ["Si", 0.8378, 0.1636, 0.0016], ["C", 0.1631, 0.6684, 0.0133], ["C", 0.334, 0.9998, 0.0125], ["C", 0.166, 0.1692, 0.0138], ["C", 0.334, 0.5048, 0.0136], ["C", 0.4958, 0.8326, 0.0129], ["C", 0.4992, 0.3335, 0.0126], ["C", 0.6669, 0.6631, 0.0118], ["C", 0.8287, 0.9955, 0.0143], ["C", 0.6693, 0.1668, 0.0124], ["C", 0.8302, 0.4993, 0.0139], ["C", 0.9991, 0.834, 0.0139], ["C", 0.9985, 0.3316, 0.0149], ["Si", 0.1668, 0.6675, 0.0541], ["Si", 0.3337, 0.9996, 0.0539], ["Si", 0.1671, 0.1676, 0.0545], ["Si", 0.3343, 0.5016, 0.054], ["Si", 0.4988, 0.8329, 0.0537], ["Si", 0.5, 0.3339, 0.0537], ["Si", 0.6664, 0.6654, 0.0534], ["Si", 0.8319, 0.999, 0.0548], ["Si", 0.6669, 0.1663, 0.054], ["Si", 0.8321, 0.5, 0.0545], ["Si", 0.9997, 0.833, 0.0546], ["Si", 0.9997, 0.3329, 0.0552], ["C", 0.1667, 0.5, 0.0678], ["C", 0.3333, 0.8333, 0.0678], ["C", 0.1667, 1.0, 0.0678], ["C", 0.3333, 0.3333, 0.0678], ["C", 0.5, 0.6667, 0.0678], ["C", 0.5, 0.1667, 0.0678], ["C", 0.6667, 0.5, 0.0678], ["C", 0.8333, 0.8333, 0.0678], ["C", 0.6667, 1.0, 0.0678], ["C", 0.8333, 0.3333, 0.0678], ["C", 0.0, 0.6667, 0.0678], ["C", 0.0, 0.1667, 0.0678], ["Si", 0.1667, 0.5, 0.1086], ["Si", 0.3333, 0.8333, 0.1086], ["Si", 0.1667, 1.0, 0.1086], ["Si", 0.3333, 0.3333, 0.1086], ["Si", 0.5, 0.6667, 0.1086], ["Si", 0.5, 0.1667, 0.1086], ["Si", 0.6667, 0.5, 0.1086], ["Si", 0.8333, 0.8333, 0.1086], ["Si", 0.6667, 1.0, 0.1086], ["Si", 0.8333, 0.3333, 0.1086], ["Si", 0.0, 0.6667, 0.1086], ["Si", 0.0, 0.1667, 0.1086], ["C", 0.1667, 0.6667, 0.1222], ["C", 0.3333, 0.0, 0.1222], ["C", 0.1667, 0.1667, 0.1222], ["C", 0.3333, 0.5, 0.1222], ["C", 0.5, 0.8333, 0.1222], ["C", 0.5, 0.3333, 0.1222], ["C", 0.6667, 0.6667, 0.1222], ["C", 0.8333, 0.0, 0.1222], ["C", 0.6667, 0.1667, 0.1222], ["C", 0.8333, 0.5, 0.1222], ["C", 0.0, 0.8333, 0.1222], ["C", 0.0, 0.3333, 0.1222], ["Si", 0.1667, 0.6667, 0.163], ["Si", 0.3333, 0.0, 0.163], ["Si", 0.1667, 0.1667, 0.163], ["Si", 0.3333, 0.5, 0.163], ["Si", 0.5, 0.8333, 0.163], ["Si", 0.5, 0.3333, 0.163], ["Si", 0.6667, 0.6667, 0.163], ["Si", 0.8333, 0.0, 0.163], ["Si", 0.6667, 0.1667, 0.163], ["Si", 0.8333, 0.5, 0.163], ["Si", 0.0, 0.8333, 0.163], ["Si", 0.0, 0.3333, 0.163], ["C", 1.0, 0.5, 0.1764], ["C", 0.1667, 0.8333, 0.1764], ["C", 0.0, 0.0, 0.1764], ["C", 0.1667, 0.3333, 0.1764], ["C", 0.3333, 0.6667, 0.1764], ["C", 0.3333, 0.1667, 0.1764], ["C", 0.5, 0.5, 0.1764], ["C", 0.6667, 0.8333, 0.1764], ["C", 0.5, 1.0, 0.1764], ["C", 0.6667, 0.3333, 0.1764], ["C", 0.8333, 0.6667, 0.1764], ["C", 0.8333, 0.1667, 0.1764], ["Si", 1.0, 0.5, 0.2173], ["Si", 0.1667, 0.8333, 0.2173], ["Si", 0.0, 0.0, 0.2173], ["Si", 0.1667, 0.3333, 0.2173], ["Si", 0.3333, 0.6667, 0.2173], ["Si", 0.3333, 0.1667, 0.2173], ["Si", 0.5, 0.5, 0.2173], ["Si", 0.6667, 0.8333, 0.2173], ["Si", 0.5, 1.0, 0.2173], ["Si", 0.6667, 0.3333, 0.2173], ["Si", 0.8333, 0.6667, 0.2173], ["Si", 0.8333, 0.1667, 0.2173], ["C", 0.1667, 0.6667, 0.2309], ["C", 0.3333, 0.0, 0.2309], ["C", 0.1667, 0.1667, 0.2309], ["C", 0.3333, 0.5, 0.2309], ["C", 0.5, 0.8333, 0.2309], ["C", 0.5, 0.3333, 0.2309], ["C", 0.6667, 0.6667, 0.2309], ["C", 0.8333, 0.0, 0.2309], ["C", 0.6667, 0.1667, 0.2309], ["C", 0.8333, 0.5, 0.2309], ["C", 0.0, 0.8333, 0.2309], ["C", 0.0, 0.3333, 0.2309], ["H", 0.1667, 0.6667, 0.254], ["H", 0.3333, 0.0, 0.254], ["H", 0.1667, 0.1667, 0.254], ["H", 0.3333, 0.5, 0.254], ["H", 0.5, 0.8333, 0.254], ["H", 0.5, 0.3333, 0.254], ["H", 0.6667, 0.6667, 0.254], ["H", 0.8333, 0.0, 0.254], ["H", 0.6667, 0.1667, 0.254], ["H", 0.8333, 0.5, 0.254], ["H", 0.0, 0.8333, 0.254], ["H", 0.0, 0.3333, 0.254], ["O", 0.1585, 0.3189, 0.6265], ["N", 0.5175, 0.0303, 0.6315], ["O", 0.4351, 0.5268, 0.8636], ["Hf", 0.7351, 0.7469, 0.7193], ["O", 0.6565, 0.0001, 0.7652], ["Si", 0.4903, 0.9547, 0.7578], ["O", 0.5413, 0.5765, 0.7117], ["O", 0.4521, 0.8005, 0.9119], ["Hf", 0.3026, 0.3054, 0.9411], ["O", 0.8298, 0.2398, 0.7258], ["O", 0.6687, 0.6975, 0.9108], ["O", 0.0959, 0.6779, 0.9241], ["Hf", 0.3474, 0.8705, 0.9334], ["O", 0.8531, 0.1537, 0.9639], ["Hf", 0.192, 0.1933, 0.6533], ["O", 0.9876, 0.4803, 0.9677], ["Hf", 0.3282, 0.0915, 0.8011], ["N", 0.3292, 0.2924, 0.8106], ["Si", 0.0084, 0.6824, 0.7122], ["O", 0.6989, 0.5332, 0.8057], ["Si", 0.8794, 0.374, 0.7027], ["O", 0.0505, 0.2117, 0.7189], ["O", 0.837, 0.8888, 0.8713], ["O", 0.8184, 0.0849, 0.6813], ["O", 0.1275, 0.947, 0.8078], ["N", 0.3103, 0.6675, 0.9607], ["O", 0.8422, 0.8127, 0.8094], ["Hf", 0.7656, 0.5225, 0.6574], ["O", 0.7274, 0.998, 0.8287], ["O", 0.5058, 0.5455, 0.6281], ["O", 0.8756, 0.3983, 0.8626], ["N", 0.2904, 0.3496, 0.6865], ["O", 0.8731, 0.6701, 0.9637], ["O", 0.9932, 0.3095, 0.7949], ["Si", 0.3992, 0.1344, 0.724], ["Hf", 0.0643, 0.0137, 0.7336], ["Hf", 0.1266, 0.5071, 0.9382], ["O", 0.0779, 0.0213, 0.6827], ["N", 0.4696, 0.4885, 0.9606], ["O", 0.8248, 0.9642, 0.727], ["Hf", 0.6655, 0.986, 0.6514], ["O", 0.4067, 0.7838, 0.7477], ["Si", 0.9876, 0.9614, 0.8037], ["N", 0.9999, 0.6725, 0.675], ["O", 0.1453, 0.5831, 0.768], ["O", 0.5319, 0.7787, 0.6719], ["Si", 0.9493, 0.0879, 0.9435], ["Si", 0.464, 0.4141, 0.7004], ["O", 0.3219, 0.1655, 0.965], ["Hf", 0.7801, 0.4227, 0.8278], ["O", 0.5529, 0.6526, 0.8082], ["Si", 0.8196, 0.8404, 0.9055], ["O", 0.7786, 0.7157, 0.6759], ["N", 0.2606, 0.0756, 0.7476], ["Hf", 0.4649, 0.1829, 0.8786], ["Hf", 0.6928, 0.1844, 0.9422], ["O", 0.3904, 0.0929, 0.8421], ["N", 0.9871, 0.4853, 0.6281], ["Hf", 0.1508, 0.6497, 0.6492], ["Si", 0.9103, 0.3294, 0.6498], ["O", 0.99, 0.0751, 0.8302], ["Hf", 0.976, 0.8436, 0.6581], ["Si", 0.0823, 0.4966, 0.7976], ["O", 0.5992, 0.3772, 0.8532], ["Si", 0.3122, 0.4084, 0.8835], ["O", 0.2387, 0.5122, 0.7242], ["Si", 0.8446, 0.02, 0.853], ["N", 0.5156, 0.014, 0.9606], ["O", 0.1539, 0.8485, 0.9635], ["O", 0.6638, 0.3631, 0.6251], ["N", 0.7762, 0.3348, 0.6722], ["O", 0.9191, 0.3322, 0.9174], ["O", 0.8437, 0.6753, 0.6249], ["N", 0.3411, 0.1802, 0.6295], ["O", 0.8225, 0.9786, 0.9221], ["O", 0.4196, 0.9835, 0.7859], ["Hf", 0.7834, 0.1262, 0.7949], ["O", 0.166, 0.3145, 0.8657], ["O", 0.1634, 0.3543, 0.9662], ["O", 0.9869, 0.0415, 0.7744], ["O", 0.9861, 0.999, 0.9671], ["O", 0.5007, 0.0634, 0.732], ["O", 0.1746, 0.72, 0.719], ["O", 0.0176, 0.0035, 0.6269], ["O", 0.1462, 0.817, 0.6281], ["O", 0.6765, 0.3291, 0.9639], ["O", 0.6445, 0.8153, 0.9651], ["O", 0.9002, 0.5103, 0.7218], ["Si", 0.7015, 0.6818, 0.7937], ["O", 0.7072, 0.696, 0.7599], ["Hf", 0.5061, 0.1918, 0.654], ["Si", 0.2469, 0.6522, 0.7403], ["N", 0.6601, 0.8331, 0.6253], ["O", 0.3814, 0.1063, 0.6885], ["O", 0.3652, 0.0259, 0.9068], ["O", 0.5621, 0.406, 0.6732], ["N", 0.9548, 0.7938, 0.7254], ["Si", 0.5036, 0.6933, 0.6411], ["Hf", 0.5006, 0.4692, 0.829], ["Hf", 0.1555, 0.3023, 0.8234], ["O", 0.0918, 0.1848, 0.9254], ["O", 0.371, 0.3004, 0.8976], ["O", 0.2107, 0.5077, 0.8178], ["O", 0.9584, 0.8246, 0.9168], ["N", 0.3377, 0.6688, 0.6292], ["N", 0.8412, 0.1794, 0.629], ["Hf", 0.5074, 0.6762, 0.9365], ["O", 0.7026, 0.2451, 0.8056], ["N", 0.0354, 0.398, 0.6816], ["Si", 0.1627, 0.3754, 0.7024], ["O", 0.8654, 0.1518, 0.873], ["Si", 0.841, 0.2786, 0.8863], ["Si", 0.0096, 0.7497, 0.9413], ["Si", 0.8694, 0.12, 0.7137], ["O", 0.4811, 0.313, 0.7249], ["O", 0.9731, 0.5439, 0.81], ["O", 0.2904, 0.4797, 0.9134], ["O", 0.6652, 0.2043, 0.8976]]}, "structure_after_r2scan": {"lattice_angstrom": [[9.228, 5.328, 0.0], [-9.228, 5.328, 0.0], [0.0, 0.0, 46.352]], "sites_fractional": [["Si", 0.996, 0.4947, 0.5904], ["Si", 0.1652, 0.8335, 0.5916], ["Si", 0.0023, 0.0017, 0.5909], ["Si", 0.1665, 0.3328, 0.5912], ["Si", 0.3351, 0.6681, 0.5919], ["Si", 0.3348, 0.1696, 0.5921], ["Si", 0.5016, 0.5083, 0.5923], ["Si", 0.6695, 0.8368, 0.5891], ["Si", 0.5037, 0.0046, 0.5937], ["Si", 0.6665, 0.3381, 0.5897], ["Si", 0.8349, 0.6686, 0.5894], ["Si", 0.8364, 0.1704, 0.5918], ["C", 0.1656, 0.6663, 0.5788], ["C", 0.3339, 0.0007, 0.5793], ["C", 0.1681, 0.1675, 0.5776], ["C", 0.3332, 0.501, 0.5781], ["C", 0.4997, 0.8364, 0.5776], ["C", 0.4991, 0.3382, 0.5782], ["C", 0.6683, 0.6679, 0.5768], ["C", 0.8371, 0.004, 0.5776], ["C", 0.6679, 0.17, 0.578], ["C", 0.8341, 0.5016, 0.5768], ["C", 0.0017, 0.8355, 0.5774], ["C", 0.0017, 0.3337, 0.5771], ["Si", 0.1668, 0.6665, 0.5373], ["Si", 0.3336, 0.9998, 0.5377], ["Si", 0.167, 0.1667, 0.537], ["Si", 0.3334, 0.5, 0.5372], ["Si", 0.4993, 0.8342, 0.5372], ["Si", 0.4992, 0.3344, 0.5372], ["Si", 0.6664, 0.6661, 0.5366], ["Si", 0.8343, 0.0011, 0.5369], ["Si", 0.6666, 0.1666, 0.5373], ["Si", 0.8334, 0.4999, 0.5364], ["Si", 0.0005, 0.834, 0.5367], ["Si", 0.0001, 0.333, 0.5368], ["C", 0.1667, 0.5, 0.5234], ["C", 0.3333, 0.8333, 0.5234], ["C", 0.1667, 1.0, 0.5234], ["C", 0.3333, 0.3333, 0.5234], ["C", 0.5, 0.6667, 0.5234], ["C", 0.5, 0.1667, 0.5234], ["C", 0.6667, 0.5, 0.5234], ["C", 0.8333, 0.8333, 0.5234], ["C", 0.6667, 1.0, 0.5234], ["C", 0.8333, 0.3333, 0.5234], ["C", 0.0, 0.6667, 0.5234], ["C", 0.0, 0.1667, 0.5234], ["Si", 0.1667, 0.5, 0.4826], ["Si", 0.3333, 0.8333, 0.4826], ["Si", 0.1667, 1.0, 0.4826], ["Si", 0.3333, 0.3333, 0.4826], ["Si", 0.5, 0.6667, 0.4826], ["Si", 0.5, 0.1667, 0.4826], ["Si", 0.6667, 0.5, 0.4826], ["Si", 0.8333, 0.8333, 0.4826], ["Si", 0.6667, 1.0, 0.4826], ["Si", 0.8333, 0.3333, 0.4826], ["Si", 0.0, 0.6667, 0.4826], ["Si", 0.0, 0.1667, 0.4826], ["C", 0.1667, 0.6667, 0.469], ["C", 0.3333, 0.0, 0.469], ["C", 0.1667, 0.1667, 0.469], ["C", 0.3333, 0.5, 0.469], ["C", 0.5, 0.8333, 0.469], ["C", 0.5, 0.3333, 0.469], ["C", 0.6667, 0.6667, 0.469], ["C", 0.8333, 0.0, 0.469], ["C", 0.6667, 0.1667, 0.469], ["C", 0.8333, 0.5, 0.469], ["C", 0.0, 0.8333, 0.469], ["C", 0.0, 0.3333, 0.469], ["Si", 0.1667, 0.6667, 0.4282], ["Si", 0.3333, 0.0, 0.4282], ["Si", 0.1667, 0.1667, 0.4282], ["Si", 0.3333, 0.5, 0.4282], ["Si", 0.5, 0.8333, 0.4282], ["Si", 0.5, 0.3333, 0.4282], ["Si", 0.6667, 0.6667, 0.4282], ["Si", 0.8333, 0.0, 0.4282], ["Si", 0.6667, 0.1667, 0.4282], ["Si", 0.8333, 0.5, 0.4282], ["Si", 0.0, 0.8333, 0.4282], ["Si", 0.0, 0.3333, 0.4282], ["C", 1.0, 0.5, 0.4148], ["C", 0.1667, 0.8333, 0.4148], ["C", 0.0, 0.0, 0.4148], ["C", 0.1667, 0.3333, 0.4148], ["C", 0.3333, 0.6667, 0.4148], ["C", 0.3333, 0.1667, 0.4148], ["C", 0.5, 0.5, 0.4148], ["C", 0.6667, 0.8333, 0.4148], ["C", 0.5, 1.0, 0.4148], ["C", 0.6667, 0.3333, 0.4148], ["C", 0.8333, 0.6667, 0.4148], ["C", 0.8333, 0.1667, 0.4148], ["Si", 1.0, 0.5, 0.3739], ["Si", 0.1667, 0.8333, 0.3739], ["Si", 0.0, 0.0, 0.3739], ["Si", 0.1667, 0.3333, 0.3739], ["Si", 0.3333, 0.6667, 0.3739], ["Si", 0.3333, 0.1667, 0.3739], ["Si", 0.5, 0.5, 0.3739], ["Si", 0.6667, 0.8333, 0.3739], ["Si", 0.5, 1.0, 0.3739], ["Si", 0.6667, 0.3333, 0.3739], ["Si", 0.8333, 0.6667, 0.3739], ["Si", 0.8333, 0.1667, 0.3739], ["C", 0.1667, 0.6667, 0.3603], ["C", 0.3333, 0.0, 0.3603], ["C", 0.1667, 0.1667, 0.3603], ["C", 0.3333, 0.5, 0.3603], ["C", 0.5, 0.8333, 0.3603], ["C", 0.5, 0.3333, 0.3603], ["C", 0.6667, 0.6667, 0.3603], ["C", 0.8333, 0.0, 0.3603], ["C", 0.6667, 0.1667, 0.3603], ["C", 0.8333, 0.5, 0.3603], ["C", 0.0, 0.8333, 0.3603], ["C", 0.0, 0.3333, 0.3603], ["H", 0.1667, 0.6667, 0.3372], ["H", 0.3333, 0.0, 0.3372], ["H", 0.1667, 0.1667, 0.3372], ["H", 0.3333, 0.5, 0.3372], ["H", 0.5, 0.8333, 0.3372], ["H", 0.5, 0.3333, 0.3372], ["H", 0.6667, 0.6667, 0.3372], ["H", 0.8333, 0.0, 0.3372], ["H", 0.6667, 0.1667, 0.3372], ["H", 0.8333, 0.5, 0.3372], ["H", 0.0, 0.8333, 0.3372], ["H", 0.0, 0.3333, 0.3372], ["Si", 0.9961, 0.4954, 0.0023], ["Si", 0.164, 0.8345, 0.0004], ["Si", 0.9975, 0.9983, 0.0022], ["Si", 0.1679, 0.338, 0.0018], ["Si", 0.3278, 0.665, 0.9981], ["Si", 0.3319, 0.164, 0.0004], ["Si", 0.495, 0.4957, 0.9972], ["Si", 0.6606, 0.8258, 0.9999], ["Si", 0.5018, 0.998, 0.9982], ["Si", 0.6669, 0.3321, 0.9997], ["Si", 0.8382, 0.6648, 0.9992], ["Si", 0.8378, 0.1618, 0.0017], ["C", 0.1631, 0.6666, 0.0133], ["C", 0.3339, 0.998, 0.0127], ["C", 0.1659, 0.1672, 0.0139], ["C", 0.3343, 0.5026, 0.0138], ["C", 0.4965, 0.8307, 0.013], ["C", 0.4997, 0.3314, 0.0126], ["C", 0.6674, 0.6615, 0.0118], ["C", 0.8289, 0.9939, 0.0143], ["C", 0.6695, 0.1651, 0.0126], ["C", 0.8308, 0.4976, 0.0139], ["C", 0.9993, 0.8329, 0.014], ["C", 0.9988, 0.3299, 0.0149], ["Si", 0.1667, 0.6671, 0.0542], ["Si", 0.3337, 0.9992, 0.0539], ["Si", 0.1669, 0.1672, 0.0545], ["Si", 0.3342, 0.5012, 0.0541], ["Si", 0.4987, 0.8325, 0.0537], ["Si", 0.5002, 0.3336, 0.0537], ["Si", 0.6665, 0.6649, 0.0534], ["Si", 0.8318, 0.9986, 0.0548], ["Si", 0.6671, 0.166, 0.054], ["Si", 0.8322, 0.4997, 0.0545], ["Si", 0.9996, 0.8328, 0.0546], ["Si", 0.9997, 0.3325, 0.0551], ["C", 0.1667, 0.5, 0.0678], ["C", 0.3333, 0.8333, 0.0678], ["C", 0.1667, 1.0, 0.0678], ["C", 0.3333, 0.3333, 0.0678], ["C", 0.5, 0.6667, 0.0678], ["C", 0.5, 0.1667, 0.0678], ["C", 0.6667, 0.5, 0.0678], ["C", 0.8333, 0.8333, 0.0678], ["C", 0.6667, 1.0, 0.0678], ["C", 0.8333, 0.3333, 0.0678], ["C", 0.0, 0.6667, 0.0678], ["C", 0.0, 0.1667, 0.0678], ["Si", 0.1667, 0.5, 0.1086], ["Si", 0.3333, 0.8333, 0.1086], ["Si", 0.1667, 1.0, 0.1086], ["Si", 0.3333, 0.3333, 0.1086], ["Si", 0.5, 0.6667, 0.1086], ["Si", 0.5, 0.1667, 0.1086], ["Si", 0.6667, 0.5, 0.1086], ["Si", 0.8333, 0.8333, 0.1086], ["Si", 0.6667, 1.0, 0.1086], ["Si", 0.8333, 0.3333, 0.1086], ["Si", 0.0, 0.6667, 0.1086], ["Si", 0.0, 0.1667, 0.1086], ["C", 0.1667, 0.6667, 0.1222], ["C", 0.3333, 0.0, 0.1222], ["C", 0.1667, 0.1667, 0.1222], ["C", 0.3333, 0.5, 0.1222], ["C", 0.5, 0.8333, 0.1222], ["C", 0.5, 0.3333, 0.1222], ["C", 0.6667, 0.6667, 0.1222], ["C", 0.8333, 0.0, 0.1222], ["C", 0.6667, 0.1667, 0.1222], ["C", 0.8333, 0.5, 0.1222], ["C", 0.0, 0.8333, 0.1222], ["C", 0.0, 0.3333, 0.1222], ["Si", 0.1667, 0.6667, 0.163], ["Si", 0.3333, 0.0, 0.163], ["Si", 0.1667, 0.1667, 0.163], ["Si", 0.3333, 0.5, 0.163], ["Si", 0.5, 0.8333, 0.163], ["Si", 0.5, 0.3333, 0.163], ["Si", 0.6667, 0.6667, 0.163], ["Si", 0.8333, 0.0, 0.163], ["Si", 0.6667, 0.1667, 0.163], ["Si", 0.8333, 0.5, 0.163], ["Si", 0.0, 0.8333, 0.163], ["Si", 0.0, 0.3333, 0.163], ["C", 1.0, 0.5, 0.1764], ["C", 0.1667, 0.8333, 0.1764], ["C", 0.0, 0.0, 0.1764], ["C", 0.1667, 0.3333, 0.1764], ["C", 0.3333, 0.6667, 0.1764], ["C", 0.3333, 0.1667, 0.1764], ["C", 0.5, 0.5, 0.1764], ["C", 0.6667, 0.8333, 0.1764], ["C", 0.5, 1.0, 0.1764], ["C", 0.6667, 0.3333, 0.1764], ["C", 0.8333, 0.6667, 0.1764], ["C", 0.8333, 0.1667, 0.1764], ["Si", 1.0, 0.5, 0.2173], ["Si", 0.1667, 0.8333, 0.2173], ["Si", 0.0, 0.0, 0.2173], ["Si", 0.1667, 0.3333, 0.2173], ["Si", 0.3333, 0.6667, 0.2173], ["Si", 0.3333, 0.1667, 0.2173], ["Si", 0.5, 0.5, 0.2173], ["Si", 0.6667, 0.8333, 0.2173], ["Si", 0.5, 1.0, 0.2173], ["Si", 0.6667, 0.3333, 0.2173], ["Si", 0.8333, 0.6667, 0.2173], ["Si", 0.8333, 0.1667, 0.2173], ["C", 0.1667, 0.6667, 0.2309], ["C", 0.3333, 0.0, 0.2309], ["C", 0.1667, 0.1667, 0.2309], ["C", 0.3333, 0.5, 0.2309], ["C", 0.5, 0.8333, 0.2309], ["C", 0.5, 0.3333, 0.2309], ["C", 0.6667, 0.6667, 0.2309], ["C", 0.8333, 0.0, 0.2309], ["C", 0.6667, 0.1667, 0.2309], ["C", 0.8333, 0.5, 0.2309], ["C", 0.0, 0.8333, 0.2309], ["C", 0.0, 0.3333, 0.2309], ["H", 0.1667, 0.6667, 0.254], ["H", 0.3333, 0.0, 0.254], ["H", 0.1667, 0.1667, 0.254], ["H", 0.3333, 0.5, 0.254], ["H", 0.5, 0.8333, 0.254], ["H", 0.5, 0.3333, 0.254], ["H", 0.6667, 0.6667, 0.254], ["H", 0.8333, 0.0, 0.254], ["H", 0.6667, 0.1667, 0.254], ["H", 0.8333, 0.5, 0.254], ["H", 0.0, 0.8333, 0.254], ["H", 0.0, 0.3333, 0.254], ["O", 0.1587, 0.3167, 0.6265], ["N", 0.5203, 0.0261, 0.6312], ["O", 0.4375, 0.5148, 0.8628], ["Hf", 0.734, 0.7371, 0.7184], ["O", 0.6565, 0.9867, 0.766], ["Si", 0.4908, 0.9426, 0.7583], ["O", 0.5417, 0.5634, 0.7119], ["O", 0.4528, 0.7956, 0.9123], ["Hf", 0.3022, 0.3004, 0.941], ["O", 0.8303, 0.2288, 0.7253], ["O", 0.6712, 0.6915, 0.9111], ["O", 0.097, 0.6726, 0.9245], ["Hf", 0.3471, 0.864, 0.9338], ["O", 0.8513, 0.1498, 0.9638], ["Hf", 0.1874, 0.1855, 0.6525], ["O", 0.9898, 0.4781, 0.9676], ["Hf", 0.3259, 0.0741, 0.8025], ["N", 0.3294, 0.2767, 0.8105], ["Si", 0.0089, 0.6718, 0.7119], ["O", 0.7003, 0.5193, 0.8049], ["Si", 0.8802, 0.3628, 0.7022], ["O", 0.0526, 0.2027, 0.7191], ["O", 0.8412, 0.882, 0.8717], ["O", 0.8258, 0.0767, 0.6808], ["O", 0.1239, 0.9348, 0.8091], ["N", 0.3109, 0.6628, 0.9608], ["O", 0.839, 0.7988, 0.809], ["Hf", 0.7669, 0.5132, 0.6569], ["O", 0.7189, 0.9782, 0.8293], ["O", 0.5092, 0.5434, 0.6281], ["O", 0.8748, 0.3915, 0.8632], ["N", 0.2911, 0.3372, 0.6865], ["O", 0.8747, 0.6669, 0.9641], ["O", 0.9957, 0.2965, 0.7938], ["Si", 0.4006, 0.121, 0.724], ["Hf", 0.0656, 0.0017, 0.7324], ["Hf", 0.1276, 0.5002, 0.9385], ["O", 0.0794, 0.0118, 0.6825], ["N", 0.4678, 0.4834, 0.9606], ["O", 0.8244, 0.9541, 0.7267], ["Hf", 0.6682, 0.9835, 0.6515], ["O", 0.4079, 0.773, 0.7474], ["Si", 0.9841, 0.9477, 0.8034], ["N", 0.0025, 0.6645, 0.6747], ["O", 0.1474, 0.5716, 0.7678], ["O", 0.5399, 0.7731, 0.6725], ["Si", 0.9482, 0.0846, 0.9436], ["Si", 0.4643, 0.4011, 0.7005], ["O", 0.3211, 0.1631, 0.9653], ["Hf", 0.7815, 0.4096, 0.8274], ["O", 0.5506, 0.6355, 0.8062], ["Si", 0.822, 0.8346, 0.9059], ["O", 0.7792, 0.7034, 0.6756], ["N", 0.2585, 0.0583, 0.7468], ["Hf", 0.4638, 0.1737, 0.8787], ["Hf", 0.6896, 0.1786, 0.9423], ["O", 0.3845, 0.0738, 0.8432], ["N", 0.9862, 0.4802, 0.6281], ["Hf", 0.1525, 0.6454, 0.6486], ["Si", 0.9129, 0.3227, 0.6494], ["O", 0.9817, 0.064, 0.8292], ["Hf", 0.9765, 0.835, 0.6575], ["Si", 0.0838, 0.482, 0.797], ["O", 0.5971, 0.3618, 0.8523], ["Si", 0.3136, 0.4002, 0.8832], ["O", 0.2406, 0.5019, 0.724], ["Si", 0.84, 0.008, 0.8531], ["N", 0.5153, 0.0091, 0.9609], ["O", 0.1548, 0.8454, 0.9638], ["O", 0.6622, 0.3565, 0.625], ["N", 0.7777, 0.3241, 0.6718], ["O", 0.9168, 0.3222, 0.9176], ["O", 0.8448, 0.6698, 0.6249], ["N", 0.3391, 0.1747, 0.6295], ["O", 0.8228, 0.9726, 0.9222], ["O", 0.4169, 0.9686, 0.7861], ["Hf", 0.788, 0.1082, 0.7954], ["O", 0.1677, 0.3034, 0.8653], ["O", 0.1637, 0.3511, 0.9662], ["O", 0.9871, 0.0292, 0.774], ["O", 0.9857, 0.9967, 0.9672], ["O", 0.5044, 0.0535, 0.7327], ["O", 0.1748, 0.7093, 0.719], ["O", 0.0168, 0.9987, 0.6269], ["O", 0.1458, 0.8124, 0.628], ["O", 0.6779, 0.3251, 0.964], ["O", 0.6446, 0.8113, 0.9651], ["O", 0.901, 0.4994, 0.7212], ["Si", 0.7016, 0.6668, 0.7926], ["O", 0.7122, 0.684, 0.7589], ["Hf", 0.5039, 0.1844, 0.6534], ["Si", 0.2479, 0.6413, 0.7401], ["N", 0.6618, 0.8317, 0.6253], ["O", 0.3873, 0.0932, 0.6885], ["O", 0.367, 0.0219, 0.9076], ["O", 0.5643, 0.3955, 0.6735], ["N", 0.9534, 0.7825, 0.7246], ["Si", 0.5078, 0.6906, 0.6414], ["Hf", 0.5014, 0.4562, 0.8282], ["Hf", 0.1559, 0.2881, 0.823], ["O", 0.0905, 0.1824, 0.9255], ["O", 0.3711, 0.2921, 0.8977], ["O", 0.212, 0.4925, 0.8174], ["O", 0.9614, 0.8205, 0.9172], ["N", 0.3419, 0.6678, 0.6296], ["N", 0.8413, 0.1723, 0.6287], ["Hf", 0.5095, 0.6723, 0.9368], ["O", 0.7091, 0.2286, 0.8067], ["N", 0.0375, 0.3876, 0.6813], ["Si", 0.1649, 0.3658, 0.7022], ["O", 0.8616, 0.1429, 0.8723], ["Si", 0.8389, 0.2698, 0.8865], ["Si", 0.0113, 0.7448, 0.9418], ["Si", 0.8721, 0.1104, 0.7135], ["O", 0.4796, 0.2994, 0.7251], ["O", 0.9748, 0.5283, 0.81], ["O", 0.2922, 0.4742, 0.9128], ["O", 0.6632, 0.1959, 0.8975]]}, "definitions": "The barrier for holes is the channel's valence edge less the insulator's, and that for electrons is the insulator's conduction edge less the channel's. By our own rule, the glass's valence edge passes over one filled level for every 20 anions, which in oxides usually puts it 0.2 to 0.7 eV under the highest, and with nitrogen can put it further. Its conduction edge passes over up to as many empty levels that are spread over fewer than ten atoms.", "run_times": ["r²SCAN and HSE06 on the channel's crystal (8 atoms): 8 s on 16 vCPUs (Intel Xeon).", "melt, quench and vibrations of the glass with PET-MAD, 6 runs (107 atoms): 2,197 to 2,683 s each on 4 vCPUs (AMD EPYC).", "r²SCAN relaxation of the glass in the DFT code, 6 runs (107 atoms): 166 to 1,080 s each on 16 vCPUs (AMD EPYC, Intel Xeon).", "levels of the glass in the DFT code, once with HSE06 and twice with dielectric-dependent PBE0, 6 runs (107 atoms): 377 to 903 s each on 16 vCPUs (AMD EPYC, Intel Xeon).", "melt and quench of the insulator on the channel with PET-MAD, 10 runs (286 atoms): 690 to 2,000 s each on 16 vCPUs (AMD EPYC, Intel Xeon).", "r²SCAN relaxation of the stack in the DFT code, 10 runs (382 atoms): 276 to 646 s each on 16 vCPUs (AMD EPYC, Intel Xeon)."]}